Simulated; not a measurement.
{"series": "The ions of M(NMe2)(OH)2, in the gas", "what_changes": "the central atom, M", "about": "These values are gathered from the members' own records, and the series may have further members that aren't given here. A pair of members is compared in the methods that have both. The methods disagree on it if two put it in opposite orders, each by more than any stated margin, and it's otherwise too close to tell if one is within that margin. Signs are counted likewise. A percentage is null where the mean size is within the margin. Agreement between methods doesn't show that they're right.", "quantities": [{"quantity": "the vertical ionisation energy, in eV", "methods_and_checks": ["Single points in PySCF, in a triple-zeta basis with diffuse functions (quadruple zeta for CCSD(T)), on ωB97X-D3(BJ) structures, with a shared spin–orbit shift and, unless the value is vertical, zero-point energy. A member may never have been made. The check that follows covers only the members that are marked as within it. On 24 measured vertical ionisation energies of transition metals' compounds (d⁰ and d¹⁰ halides and oxides, metallocenes and two carbonyls), ωB97M-V is off by a mean of 0.22 eV (2.3%), which passes the limit of 5% that was set beforehand, as do its trends."], "members": [{"member": "Ti(NMe2)(OH)2", "ωB97M-V": 6.86, "PBE0-D3(BJ)": 6.72, "r²SCAN-D4": 6.47, "B2GP-PLYP-D3(BJ)": 6.47, "CCSD(T)": 6.58}, {"member": "Zr(NMe2)(OH)2", "ωB97M-V": 5.96, "PBE0-D3(BJ)": 5.98, "r²SCAN-D4": 5.97, "B2GP-PLYP-D3(BJ)": 5.92, "CCSD(T)": 5.98}, {"member": "Hf(NMe2)(OH)2", "ωB97M-V": 6.12, "PBE0-D3(BJ)": 6.18, "r²SCAN-D4": 6.24, "B2GP-PLYP-D3(BJ)": 6.1, "CCSD(T)": 6.12}], "agreement": {"margin": 0.05, "all methods": {"on_each_member's_sign": {"agree": 3, "disagree": 0}, "on_each_pair's_order": {"agree": 3, "disagree": 0}}, "PBE0-D3(BJ) against ωB97M-V": {"on_each_member's_sign": {"agree": 3, "disagree": 0}, "on_each_pair's_order": {"agree": 3, "disagree": 0}, "mean_difference": -0.02, "mean_absolute_difference_as_percent_of_the_mean_size": 1.2, "mean_absolute_difference_in_changes_between_members_as_percent_of_their_mean_size": 22.2}, "r²SCAN-D4 against ωB97M-V": {"on_each_member's_sign": {"agree": 3, "disagree": 0}, "on_each_pair's_order": {"agree": 3, "disagree": 0}, "mean_difference": -0.0867, "mean_absolute_difference_as_percent_of_the_mean_size": 2.7, "mean_absolute_difference_in_changes_between_members_as_percent_of_their_mean_size": 56.7}, "B2GP-PLYP-D3(BJ) against ωB97M-V": {"on_each_member's_sign": {"agree": 3, "disagree": 0}, "on_each_pair's_order": {"agree": 3, "disagree": 0}, "mean_difference": -0.15, "mean_absolute_difference_as_percent_of_the_mean_size": 2.4, "mean_absolute_difference_in_changes_between_members_as_percent_of_their_mean_size": 41.1}, "CCSD(T) against ωB97M-V": {"on_each_member's_sign": {"agree": 3, "disagree": 0}, "on_each_pair's_order": {"agree": 3, "disagree": 0}, "mean_difference": -0.0867, "mean_absolute_difference_as_percent_of_the_mean_size": 1.6, "mean_absolute_difference_in_changes_between_members_as_percent_of_their_mean_size": 33.3}}}, {"quantity": "the adiabatic ionisation energy, in eV", "methods_and_checks": ["Single points in PySCF, in a triple-zeta basis with diffuse functions (quadruple zeta for CCSD(T)), on ωB97X-D3(BJ) structures, with a shared spin–orbit shift and, unless the value is vertical, zero-point energy. A member may never have been made. Each ion has the lowest form that any start reached. Other isomers weren't searched for, and may lie lower. The check that follows covers only the members that are marked as within it. On 23 measured adiabatic ionisation energies of transition metals' compounds (small oxides, carbonyls, Cp compounds and three monofluorides), ωB97M-V is off by a mean of 0.22 eV (2.9%), which passes the limit of 5% that was set beforehand, as do its trends."], "members": [{"member": "Ti(NMe2)(OH)2", "ωB97M-V": 6.65, "PBE0-D3(BJ)": 6.53, "r²SCAN-D4": 6.35, "B2GP-PLYP-D3(BJ)": 6.35, "CCSD(T)": 6.47}, {"member": "Zr(NMe2)(OH)2", "ωB97M-V": 5.85, "PBE0-D3(BJ)": 5.86, "r²SCAN-D4": 5.88, "B2GP-PLYP-D3(BJ)": 5.83, "CCSD(T)": 5.9}, {"member": "Hf(NMe2)(OH)2", "ωB97M-V": 5.93, "PBE0-D3(BJ)": 5.97, "r²SCAN-D4": 6.02, "B2GP-PLYP-D3(BJ)": 5.93, "CCSD(T)": 5.98}], "agreement": {"margin": 0.05, "all methods": {"on_each_member's_sign": {"agree": 3, "disagree": 0}, "on_each_pair's_order": {"agree": 3, "disagree": 0}}, "PBE0-D3(BJ) against ωB97M-V": {"on_each_member's_sign": {"agree": 3, "disagree": 0}, "on_each_pair's_order": {"agree": 3, "disagree": 0}, "mean_difference": -0.0233, "mean_absolute_difference_as_percent_of_the_mean_size": 0.9, "mean_absolute_difference_in_changes_between_members_as_percent_of_their_mean_size": 20.0}, "r²SCAN-D4 against ωB97M-V": {"on_each_member's_sign": {"agree": 3, "disagree": 0}, "on_each_pair's_order": {"agree": 3, "disagree": 0}, "mean_difference": -0.06, "mean_absolute_difference_as_percent_of_the_mean_size": 2.3, "mean_absolute_difference_in_changes_between_members_as_percent_of_their_mean_size": 48.8}, "B2GP-PLYP-D3(BJ) against ωB97M-V": {"on_each_member's_sign": {"agree": 3, "disagree": 0}, "on_each_pair's_order": {"agree": 3, "disagree": 0}, "mean_difference": -0.107, "mean_absolute_difference_as_percent_of_the_mean_size": 1.7, "mean_absolute_difference_in_changes_between_members_as_percent_of_their_mean_size": 37.5}, "CCSD(T) against ωB97M-V": {"on_each_member's_sign": {"agree": 3, "disagree": 0}, "on_each_pair's_order": {"agree": 3, "disagree": 0}, "mean_difference": -0.0267, "mean_absolute_difference_as_percent_of_the_mean_size": 1.5, "mean_absolute_difference_in_changes_between_members_as_percent_of_their_mean_size": 28.8}}}, {"quantity": "the adiabatic electron affinity, in eV", "methods_and_checks": ["Single points in PySCF, in a triple-zeta basis with diffuse functions (quadruple zeta for CCSD(T)), on ωB97X-D3(BJ) structures, with a shared spin–orbit shift and, unless the value is vertical, zero-point energy. A member may never have been made. Each ion has the lowest form that any start reached. Other isomers weren't searched for, and may lie lower. The check that follows covers only the members that are marked as within it. On 36 measured adiabatic electron affinities of transition metals' compounds (mostly oxides and carbonyls, with only two halides), ωB97M-V is off by a mean of 0.20 eV (9.8%), which passes the limit of 12% that was set beforehand, as do its trends."], "members": [{"member": "Ti(NMe2)(OH)2", "note": "The methods disagree on the spin of Ti(NMe2)(OH)2⁻: the triplet is lower in PBE0-D3(BJ), by up to 0.04 eV. The relaxed Ti(NMe2)(OH)2⁻ is taken as the singlet in every method.", "ωB97M-V": 0.05, "PBE0-D3(BJ)": -0.05, "r²SCAN-D4": 0.03, "B2GP-PLYP-D3(BJ)": 0.06, "CCSD(T)": 0.2}, {"member": "Zr(NMe2)(OH)2", "note": "Zr(NMe2)(OH)2⁻ holds its electron so weakly that more diffuse functions might bind it markedly more.", "ωB97M-V": 0.17, "PBE0-D3(BJ)": 0.14, "r²SCAN-D4": 0.12, "B2GP-PLYP-D3(BJ)": 0.27, "CCSD(T)": 0.37}, {"member": "Hf(NMe2)(OH)2", "ωB97M-V": 0.34, "PBE0-D3(BJ)": 0.32, "r²SCAN-D4": 0.25, "B2GP-PLYP-D3(BJ)": 0.37, "CCSD(T)": 0.47}], "agreement": {"margin": 0.05, "all methods": {"on_each_member's_sign": {"agree": 2, "disagree": 0, "too_close_to_tell": 1}, "on_each_pair's_order": {"agree": 3, "disagree": 0}}, "PBE0-D3(BJ) against ωB97M-V": {"on_each_member's_sign": {"agree": 2, "disagree": 0, "too_close_to_tell": 1}, "on_each_pair's_order": {"agree": 3, "disagree": 0}, "mean_difference": -0.05, "mean_absolute_difference_as_percent_of_the_mean_size": 26.8, "mean_absolute_difference_in_changes_between_members_as_percent_of_their_mean_size": 27.6}, "r²SCAN-D4 against ωB97M-V": {"on_each_member's_sign": {"agree": 2, "disagree": 0, "too_close_to_tell": 1}, "on_each_pair's_order": {"agree": 3, "disagree": 0}, "mean_difference": -0.0533, "mean_absolute_difference_as_percent_of_the_mean_size": 28.6, "mean_absolute_difference_in_changes_between_members_as_percent_of_their_mean_size": 24.1}, "B2GP-PLYP-D3(BJ) against ωB97M-V": {"on_each_member's_sign": {"agree": 2, "disagree": 0, "too_close_to_tell": 1}, "on_each_pair's_order": {"agree": 3, "disagree": 0}, "mean_difference": 0.0467, "mean_absolute_difference_as_percent_of_the_mean_size": 25.0, "mean_absolute_difference_in_changes_between_members_as_percent_of_their_mean_size": 31.0}, "CCSD(T) against ωB97M-V": {"on_each_member's_sign": {"agree": 2, "disagree": 0, "too_close_to_tell": 1}, "on_each_pair's_order": {"agree": 3, "disagree": 0}, "mean_difference": 0.16, "mean_absolute_difference_as_percent_of_the_mean_size": 85.7, "mean_absolute_difference_in_changes_between_members_as_percent_of_their_mean_size": 24.1}}}, {"quantity": "the peak of the total cross section for ionisation by electrons, in Å²", "methods_and_checks": ["The binary-encounter-Bethe (BEB) model, on PySCF's Hartree–Fock orbitals with its threshold moved to DFT's ionisation energy, or on G₀W₀'s levels from ωB97X-D3(BJ). Both have core potentials beyond Ne. On 1 measured peak cross section of a transition metal's compound, BEB on Hartree–Fock's levels is off by 0.30 Å² (2.0%), but that is too few to judge."], "members": [{"member": "Ti(NMe2)(OH)2", "BEB on Hartree–Fock's levels": 14.9, "BEB on G₀W₀'s levels": 17.2}, {"member": "Zr(NMe2)(OH)2", "BEB on Hartree–Fock's levels": 16.1, "BEB on G₀W₀'s levels": 18.6}, {"member": "Hf(NMe2)(OH)2", "BEB on Hartree–Fock's levels": 16.0, "BEB on G₀W₀'s levels": 18.4}], "agreement": {"BEB on G₀W₀'s levels against BEB on Hartree–Fock's levels": {"on_each_member's_sign": {"agree": 3, "disagree": 0}, "on_each_pair's_order": {"agree": 3, "disagree": 0}, "mean_difference": 2.4, "mean_absolute_difference_as_percent_of_the_mean_size": 15.3, "mean_absolute_difference_in_changes_between_members_as_percent_of_their_mean_size": 16.7}}}, {"quantity": "the mean static electronic polarisability, in Å³", "methods_and_checks": ["ωB97M-V without its VV10 term, in PySCF, with all electrons in x2c-TZVPPall and diffuse functions. The polarisability is the electronic part alone, from the dipole in small static fields. The check that follows covers only the members that are marked as within it. On 16 measured polarisabilities (of hydrides, halides, three metallocenes and OsO4), ωB97M-V is off by a mean of 0.31 Å³ (3.6%), which passes the limit of 6% that was set beforehand, as do its trends."], "members": [{"member": "Ti(NMe2)(OH)2", "ωB97M-V": 12.3}, {"member": "Zr(NMe2)(OH)2", "ωB97M-V": 14.7}, {"member": "Hf(NMe2)(OH)2", "ωB97M-V": 14.5}]}]}